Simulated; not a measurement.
{"formula": "BaTe2O6", "space_group": "Cmcm", "property": "point defect", "of": {"defect": "S on O's site", "site": ["O", "4c", 0, 0.7272, 0.25]}, "method": {"name": "r²SCAN supercell at one k-point, searched from several starting structures in PBEsol, corrected for its size, and set against HSE06's band edges", "program": "VASP 6.6.1, with our DFT code for the band edges and the permittivity, and pydefect 0.10.1 for the correction", "known_error": "This sort of defect wasn't checked systematically, but donors' levels deeper than 0.1 eV were 0.4 eV from measured ones on average, and anion vacancies' 0.6 eV, and localised holes were up to 0.8 eV too deep; formation energies were 0.5 eV off for Schottky and Frenkel pairs, nearly all in halides, and a like calculation of neutral oxygen vacancies was 0.8 eV off."}, "notes": ["O₂ is taken as no richer than at 1000 K and 1 bar, and all else is at 0 K.", "The remaining notes are on the crystal's structure and ground state.", "The gap in r²SCAN is typically 20 to 30% too narrow, by our tests."], "caution": "Some of these results are doubtful; see the notes after them.", "structure": {"cell": {"a": 5.598, "b": 12.87, "c": 7.363}, "sites": [["Ba", "4c", 0, 0.2796, 0.25], ["Te", "4a", 0, 0, 0], ["Te", "4c", 0, 0.5852, 0.25], ["O", "4c", 0, 0.7272, 0.25], ["O", "4c", 0, 0.953, 0.25], ["O", "16h", 0.2362, 0.1051, 0.0449]], "relaxed_in": "r²SCAN", "starting_structure": "a calculated one from the Materials Project"}, "values": {"host_band_gap_eV": 3.33, "stable_charges": [2, 1, 0], "further_charges_may_be_stable": true, "transition_levels": [{"charges": "+2/+1", "above_valence_band_eV": null, "below_conduction_band_eV": null}, {"charges": "+1/0", "above_valence_band_eV": 1.02, "below_conduction_band_eV": 2.31, "kind": "hole localised at the defect"}], "formation_energy_with_fermi_level_at_valence_band_top_eV": {"+2": 2.96, "+1": 3.89, "0": 4.91}, "formation_energy_with_fermi_level_in_mid_gap_eV": 4.91, "growth_for_these_energies": {"favours_the_defect": "most", "chemical_potentials_from_elements_at_0_K_eV": {"S": -3.73, "O": -1.23}, "in_equilibrium_with": ["solid BaSO₄ from the Materials Project", "solid BaTe₃O₇ from the Materials Project", "solid Ba₃Te₄O₁₁ from the Materials Project"]}, "unpaired_electrons": {"+2": 0, "+1": 1, "0": 0}, "capture_of_a_carrier": {"charge_before": 1, "captures": "electron", "zero_phonon_line_eV": 2.31, "relaxation_energy_eV": 0.73, "mean_phonon_energy_meV": 47, "huang_rhys_factor": 15.5, "classical_barrier_to_nonradiative_capture_eV": 0.84, "emission_peak_if_radiative_eV": 1.57, "emission_width_at_300_K_eV": 0.52}}, "ground_state": {"method": "r²SCAN", "program": "our DFT code", "energy_above_hull_meV_per_atom": 0, "magnetic_order": "none"}, "notes_on_the_results": {"notes": ["Charges from +2 to −2 were calculated, in a supercell of 72 atoms whose images lie 10.2 Å apart. There, at one mean-value k-point, away from Γ, VASP relaxed 17 defect structures with PBEsol, and then, with r²SCAN, the best at each charge that the defect held. A relaxation stops, often at its first step in the second functional, once it is predicted to gain under 4 meV more in the first or 8 meV in the second, and that gain is counted. One that runs out of steps may have up to 50 meV left. The size correction (after Kumagai and Oba) uses a static permittivity of 10 to 38 by axis. Of three sites it is on the one that is lowest at a charge of 0, by 0.59 and 1.07 eV in PBEsol. Its other charges were started only there, and on another site its levels may differ.", "Aligned by the mean electrostatic potential, HSE06's valence-band top lies 0.57 eV below r²SCAN's, and its conduction-band bottom 0.30 eV above r²SCAN's, whose gap is 2.46 eV with the supercell's settings. These values leave out spin–orbit coupling, which hardly changes the ground state's gap. Unless it is said below, a deep level stays put while those edges move, so its depth changes by that edge's shift.", "The level (+2/+1) isn't settled, since if the localised hole comes out too deep, it comes out too near the valence band. The crossing (+2/0) doesn't depend on that, and lies 0.97 eV above the valence-band top. At the level (+1/0) the hole is localised on a single S (one with 4 Ba and 1 Te neighbours). Its energy is taken from the orbital that it empties, in the distorted cell with that orbital filled, since r²SCAN would spread it out, and moves with the valence-band top from r²SCAN to HSE06.", "At a charge of 0, it has 1 Te at 2.26 Å and 1 O at 2.67 Å, where O had 1 Te at 1.83 Å, and lies 0.4 Å off the site. At a charge of +2, it has 1 O at 1.63 Å, where O had 1 Te at 1.83 Å (of which 1 Te is now 2.37 Å away), and lies 1.3 Å off the site. At a charge of −2, it has 1 Te at 2.27 Å and 1 O at 2.62 Å, where O had 1 Te at 1.83 Å, and lies 0.4 Å off the site. At a charge of +1 the defect has the localised hole. 67% of its orbital is on one S. The S's bond to Te, of 2.26 Å, lengthens by 0.10 Å, and its 4 bonds to Ba, of 3.11 to 3.63 Å, lengthen by between 0.05 and 0.19 Å.", "At a charge of +1 the defect can capture an electron from the conduction-band bottom, which frees 2.31 eV. The atoms then move, by 3.8 amu^½ Å in mass-weighted distance, and give 0.73 eV to phonons, so the emission peaks at 1.57 eV. Of that relaxation, 0.36 eV is the correction for the cell's size, mostly for the ions' polarisation beyond it. The motion and its forces are only those within the cell. By the forces that set off that motion, the phonons' mean energy is 47 meV, and so the Huang–Rhys factor is 16. That makes the band 0.44 eV wide at half its height in the cold, and 0.52 eV at 300 K. The two states' parabolas cross 0.84 eV up, which is the classical barrier to capture without light. Any error in HSE06's gap passes into these energies. Stiff modes rule the phonons' mean energy, so the Huang–Rhys factor is a lower bound. The electron is taken from its band's edge, though by this method it first traps itself in this crystal, by 0.53 eV, which would lower the zero-phonon line by as much. In our tests in GaN, this method's emission peaks were 0.15 to 0.9 eV too low.", "At a charge of −2, but for the move of the conduction-band bottom to HSE06's, electrons are bound hardly more deeply than in the perfect crystal, if at all, and may lie on the host. So that charge isn't counted. By this method a hole also traps itself in the perfect crystal, by 0.72 eV, so no more than the rest of its depth binds it to the defect. Whether a charge more negative than 0 is stable isn't known, since that turns on an energy that this method can't give.", "These numbers aren't settled, and are only for information. With the Fermi level at the valence-band top, the formation energy came out at 8.08 eV at a charge of −1 and 10.54 eV at −2. Counted from the valence-band top, the runs put the level (+2/+1) at 0.93 eV and the level (0/−2) at 2.81 eV.", "The charge +1 is stable by only 0.05 eV, which is within this method's error, so it may not be stable at all. An electron that might trap itself beside it wasn't sought. Only the nearest neighbours are listed, so longer bonds may be left out. HSE06 often makes so wide a gap too narrow, by a few tenths of an eV or, in the widest, by over 2 eV, so levels may lie further from one edge or both than is given, and one just inside the true gap may be missed. The edges' error also passes into the formation energies of charged states, and of those with a shallow or localised carrier."]}, "run_times": {"this_property": ["Our DFT code, r²SCAN single point (18 atoms, 45 k-points): 13 s on 4 vCPUs (AMD EPYC).", "Our DFT code, HSE06 single point with band energies (18 atoms, 45 k-points, bands at 2 k-points): 80 s on 16 vCPUs (AMD EPYC).", "Our DFT code, r²SCAN single point with band energies (18 atoms, 96 k-points, bands at 4 k-points): 17 s on 4 vCPUs (AMD EPYC).", "Our DFT code, r²SCAN DFPT Γ-point phonons, permittivity and Born charges with their ground state (18 atoms, 72 k-points, further k-points of its own for the field's response): 59 s on 16 vCPUs (AMD EPYC).", "pydefect, finite-size charge corrections, 29 runs: 2 to 7 s each on 4 vCPUs, summing to 94 s.", "Its runs, timed or not, include those on the perfect crystal, and any on an element, but not those behind its hull of competing phases."]}}